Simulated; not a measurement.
{"formula": "MnMoO4", "space_group": "I-4", "property": "refractive index and optical absorption", "method": {"name": "r²SCAN+U+rVV10 by independent particles, moved to HSE06's gap, without excitons, local fields, phonons or spin–orbit coupling", "program": "dft", "known_error": "We have no test on magnets, and in our tests on 54 other crystals with direct gaps over 1.2 eV, it missed the refractive index measured below the gap by 3% on average."}, "notes": ["In a magnet one shift for all transitions is crude, and those within an ion's own shell, which colour many such crystals, are missing.", "The onsets share the error of HSE06's gap. In our tests on 44 magnetic insulators of 3d metals, HSE06 missed the measured gap, mostly an edge of absorption, by 0.7 eV on average, and was usually too wide.", "The remaining notes are on the crystal's structure and ground state.", "In our tests on oxides of divalent Mn or Ni, the gap in r²SCAN with a U was mostly too narrow, by up to 1.8 eV.", "r²SCAN+U+rVV10 can choose the wrong magnetic order, or give one to a crystal that really has none."], "caution": "Some of these results are doubtful; see the notes after them.", "values": {"refractive_index_at_long_wavelengths": 1.63, "electronic_permittivity": 2.66, "refractive_index_at_589_nm": 1.67, "abbe_number": 20, "onset_of_direct_absorption_at_1_per_μm_eV": 4.46, "onset_above_band_gap_eV": 0.14, "onset_of_direct_absorption_at_10_per_μm_eV": 4.63, "direct_absorption_at_589_nm_per_μm": 0, "efficiency_of_an_ideal_solar_cell_0.5_μm_thick_by_direct_absorption_percent": 0.0}, "measured": ["Measured on MnMoO4 (C2/m): refractive index 2.11 (mean index, strongly birefringent)."], "structure": {"cell": {"a": 6.145, "c": 8.688}, "sites": [["Mn", "2a", 0, 0, 0], ["Mo", "2c", 0, 0.5, 0.25], ["O", "8g", 0.0057, 0.2657, 0.1328]], "relaxed_in": "r²SCAN+U+rVV10 (U = 1.7 eV on Mn and 2.7 eV on Mo)", "starting_structure": "a calculated one from the Alexandria database"}, "ground_state": {"method": "r²SCAN+U+rVV10", "program": "dft", "energy_above_hull_meV_per_atom": 168, "magnetic_order": "antiferromagnetic"}, "notes_on_the_results": {"notes": ["Every transition is moved up by 0.91 eV, which makes the least direct gap 4.42 eV, as in HSE06. The band gap in HSE06 is 4.32 eV, and without phonons nothing is absorbed between the two.", "The transition across r²SCAN+U+rVV10's least direct gap is weak: its Kane energy 2|p|²/m is 0.17 eV, as a mean over polarisations (0.13 across c and 0.26 along c). That is summed over the 2 transitions within about 0.03 eV of the lowest. The first transition at that point whose mean Kane energy is 1 eV or more lies 1.77 eV higher.", "Some polarisation reaches 1 per μm at 4.45 eV, and at 4.58 eV all of them do, a spread of 0.13 eV. By axis, it is first reached at 4.48 eV across c and 4.45 eV along c.", "Up to 11 eV, the mean ε₂, smoothed by 0.1 eV, has 5 peaks, of which the lowest in energy and the most prominent are 2.3 at 4.8 eV, 2.2 at 5.3 eV, 4.6 at 6.3 eV and 3.0 at 10.4 eV.", "The order of its spins splits polarisations that the given structure makes alike, so the spread of the onsets is unsure, and the birefringence may owe something to that order.", "The remaining notes are on the crystal's structure and ground state.", "The crystal's structure is within 0.1 Å of space group F-43m.", "The crystal lies 168 meV per atom above another structure of this formula, one from the Materials Project in space group P2/c.", "Another structure of this formula, a measured one (COD 1527061) in space group C2/m, lies 120 meV per atom below the crystal."]}, "run_times": {"this_property": ["HSE06 single point with band energies (12 atoms, 18 k-points, bands at 5 k-points, spin-polarised): 38 s on 16 vCPUs (Intel Xeon).", "r²SCAN+U+rVV10 single point with independent-particle optics (12 atoms, 108 k-points, 132 bands, k·p interpolation between the k-points, spin-polarised): 81 s on 16 vCPUs (AMD EPYC).", "r²SCAN+U+rVV10 single point with independent-particle optics (12 atoms, 108 k-points, 1 k-point for the optics, 50 empty bands, spin-polarised): 47 s on 16 vCPUs (AMD EPYC).", "Together these used 44 vCPU-minutes."]}}